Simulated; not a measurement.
{"formula": "MgMnGa2O6", "space_group": "R3", "property": "relaxed structure and formation energy", "method": {"name": "r²SCAN+U (U = 1.7 eV on Mn)", "program": "dft", "known_error": "On oxides and halides with a U in our tests, it missed measured formation enthalpies by 0.03 eV per atom and volumes by 1% on average. Its competing phases and elements may have used any of our builds. Put on one zero, their energies agreed within 0.13 meV per atom in nine of ten, but about one magnetic run in fifty ended in another state."}, "notes": ["A learned potential took the relaxation's first steps, and DFT finished it. No distortion of lower symmetry was looked for, except any that an order of spins or orbitals brings, so the crystal may be unstable against one.", "The hull is built from a list of measured and predicted phases of these elements, in the same method. Most of those were relaxed by a learned potential and then loosely by DFT, which in a few left the potential's cell as it was.", "The energies of the metals with a U, and of O₂, F₂ and Cl₂, each have a shift that is fitted to measured formation enthalpies.", "A label such as Ga1 counts that element's sites, in the structure's order.", "The formation energy is relative to hcp Mg, Mn's fitted energy, α-Ga and O₂'s fitted energy.", "Our list of phases has no other structure of this formula, so none was compared.", "Its gap is called direct or indirect in the zone of the magnetic cell, which is twice as large as the crystal's primitive cell and folds its bands.", "In our tests on oxides, the gap in r²SCAN with a U missed measured ones by 0.5 eV on average, and was about as often too wide as too narrow.", "r²SCAN+U can choose the wrong magnetic order, or give one to a crystal that really has none."], "values": {"formation_energy_eV_per_atom": -2.26, "energy_above_hull_meV_per_atom": 26, "band_gap_eV": 2.92, "gap_is_direct": false, "least_direct_gap_eV": 2.94, "density_g_per_cm3": 5.42, "volume_Å3_per_atom": 9.64, "magnetic_order": "antiferromagnetic", "kind_of_order_is_decided_in_this_method": true, "net_moment_μB_per_formula_unit": 0.0, "dimensions_of_bonding": 3, "is_polar": true, "nearest_neighbours_Å": {"Mn–O": 1.91, "Ga–O": 1.92, "Mg–O": 2.0}, "neighbours": {"Mg": "6 O (3 at 2.00 and 3 at 2.15 Å) [MgO₆ octahedron, angles 79 to 103°]", "Mn": "6 O at 1.91 Å [MnO₆ octahedron, angles 83 to 98°]", "Ga1": "6 O (3 at 1.92 and 3 at 2.10 Å) [GaO₆ octahedron, angles 74 to 104°]", "Ga2": "6 O (3 at 1.92 and 3 at 2.06 Å) [GaO₆ octahedron, angles 82 to 102°]", "O1": "1 Mn at 1.91 Å, 2 Ga at 1.92 and 2.10 Å and 1 Mg at 2.00 Å", "O2": "1 Mn at 1.91 Å, 2 Ga at 1.92 and 2.06 Å and 1 Mg at 2.15 Å"}, "shortest_distances_of_other_pairs_Å": {"Mn–Ga": 2.75, "Mg–Ga": 2.81, "Mg–Mn": 3.55, "Ga–Ga": 3.58}, "lowest_mixture_of_other_formulas": [{"formula": "Mg2Mn3O8", "space_group": "R-3m", "share_of_atoms": 0.433, "formation_energy_eV_per_atom": -2.27, "structure_is_by_analogy": true}, {"formula": "Ga2O3", "space_group": "C2/m", "share_of_atoms": 0.333, "formation_energy_eV_per_atom": -2.176, "structure_is_from": "the Materials Project"}, {"formula": "MgGa2O4", "space_group": "P4_122", "share_of_atoms": 0.233, "formation_energy_eV_per_atom": -2.477, "structure_is_from": "OQMD"}], "energy_above_that_mixture_meV_per_atom": 26}, "structure": {"cell": {"a": 4.978, "c": 13.484}, "sites": [["Mg", "3a", 0, 0, 0], ["Mn", "3a", 0, 0, 0.4882], ["Ga", "3a", 0, 0, 0.2841], ["Ga", "3a", 0, 0, 0.7919], ["O", "9b", 0.0125, 0.7137, 0.3967], ["O", "9b", 0.0241, 0.3459, 0.5581]], "relaxed_in": "r²SCAN+U (U = 1.7 eV on Mn)", "before_relaxation": {"source": "a calculated one from the Alexandria database", "space_group": "R3", "cell": {"a": 5.055, "c": 13.67}, "sites": [["Mg", "3a", 0, 0, 0], ["Mn", "3a", 0, 0, 0.4881], ["Ga", "3a", 0, 0, 0.2829], ["Ga", "3a", 0, 0, 0.7909], ["O", "9b", 0.0125, 0.7133, 0.3962], ["O", "9b", 0.0253, 0.3476, 0.5581]]}}, "notes_on_the_results": {"notes": ["Through its 6 O, Mg shares a face with 1 Ga, edges with 3 Ga, and corners with 6 Mn and 3 Ga. Through its 6 O, Mn shares a face with 1 Ga, edges with 3 Ga, and corners with 6 Mg and 3 Ga. Through its 6 O, Ga1 shares a face with 1 Mn, edges with 3 Mg, and corners with 3 Mn and 6 Ga (Ga–O–Ga 128 to 135°). Through its 6 O, Ga2 shares a face with 1 Mg, edges with 3 Mn, and corners with 3 Mg and 6 Ga (Ga–O–Ga 128 to 135°).", "Occupations of the d shells' natural orbitals, out of 1 for each spin, with U = 1.7 eV on Mn: Mn, majority 1.00, 0.99 × 2, 0.49 × 2 and minority 0.32 × 2, 0.11 × 3."]}, "run_times": {"relaxation_and_ground_state": ["The learned potential PET-OMat, first guess at the structure, which DFT may not use (10 atoms): 9 s on 4 vCPUs (AMD EPYC).", "r²SCAN+U single point, 6 runs: from 8 s (10 atoms, 98 k-points, light settings) to 25 s (10 atoms, 432 k-points, spin-polarised) on 4 vCPUs (AMD EPYC), summing to 75 s.", "r²SCAN+U single point, 4 runs (spin-polarised): from 10 s (20 atoms, 64 k-points, light settings) to 40 s (20 atoms, 256 k-points) on 16 vCPUs (AMD EPYC), summing to 76 s.", "r²SCAN+U relaxation (10 atoms, 98 k-points, spin-polarised, 7 steps): 10 s on 16 vCPUs (AMD EPYC).", "r²SCAN+U single point with band energies, 3 runs (20 atoms, 256 k-points, spin-polarised): from 69 s (bands at 75 k-points) to 1.7 min (bands at 30 k-points) on 16 vCPUs (AMD EPYC), summing to 4.5 min.", "Together these used 1.7 vCPU-hours."]}}